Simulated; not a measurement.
{"material": "Ag on AlP(110)", "family": "semiconductors under one contact", "design": {"semiconductor": "AlP", "face": "(110)", "contact": "Ag"}, "name": "Ag on AlP(110)", "semiconductor": "AlP", "semiconductor_face": "(110)", "contact": "Ag", "contact_structure": "fcc", "contact_space_group": "Fm-3m", "spin": "none, so any magnetic order is left out", "terminating_element": null, "segregated_element": null, "method": "Periodic cells of alternating semiconductor and contact, each with two interfaces and its own orientation of the contact, which takes the strain. The learned potential PET-MAD chose each cell's endings and arrangement. Our DFT code then relaxed all but the semiconductor's middle in r²SCAN (PAW, 480 eV). A barrier joins r²SCAN's Fermi level to the bulk's HSE06 band edges through the electrostatic potential in that middle, with spin–orbit coupling in the valence edge. It and the interface energy are means of the cell's two interfaces. The interface energy is against the bulk semiconductor and the strained contact, whose strain energy is the learned potential's, at the chemical potentials given, which are in the middle of any range that is left free, and against the pure element for any added atoms. That with no reservoir has each cell at the potentials that favour it least, of those that the two crystals allow. A relaxation has settled once its forces are under 0.12 eV/Å and the next step promises under 0.03 eV, or once they are under 0.35 eV/Å and two steps have gained under 0.03 eV.", "check_against_measurements": {"summary": "The calculated electron barriers were compared with 84 published values, for cleanly laid metals and a few silicides on 16 semiconductors, and their difference between two semiconductors under one contact was 0.42 eV off (root mean square), or 0.38 eV without two partly finished cases. Diamond, SiC, GaN and ZnO were then set aside, as their barriers had been 0.6 to 1.2 eV off in separate checks of changing the contact, and on the other eleven it was 0.30 eV off, against 0.58 eV for predicting none, with barriers that were 0.16 eV too low on average, and nearly 0.4 eV on ZnS, ZnTe and CdTe. The difference between two contacts on one III–V crystal was worse than predicting none, and so was that between two nitrides or other such compounds on Si or Ge. On Ge, counting a later comparison, six of the seven contacts that were calculated under 0.35 eV measure 0.49 to 0.60. The ordered alloys, InAs, GaSb, AlSb, AlP, BP, BAs, BeTe, CdSe, the polar faces of CdS, compound contacts on any of these but Si and Ge, hole barriers, interface energies and the effect of changing the face are unchecked.", "properties": {"electron barrier": {"bar": "missed, with an error in a change of 0.42 eV, against a bar of 0.40 and 1.50 for predicting no change, once two partly finished cases are counted", "least_change_taken_as_resolved": "0.45 eV"}}, "failed": {"a barrier's change between two contacts on one III–V crystal": "an error in a change of 0.22 eV, against a bar of 0.40 and 0.17 for predicting no change", "a barrier's change between two nitrides or other such compounds on Si or Ge": "an error in a change of 0.36 eV, against a bar of 0.40 and 0.26 for predicting no change"}}, "notes": ["every interface is clean and at 0 K; the search lets the outer 3 to 4 Å of each crystal mix, which for a reactive metal can take up most or all of the contact, as that may be only 11 Å thick", "the search is short and can miss the lowest arrangement, and the barriers have no image lowering or band bending", "the k-mesh is shifted to leave out the zone's centre, so states at a band's very edge aren't sampled; a negative barrier means that the Fermi level lies in the band, and its size is rough", "VASP supplied the band edges' small steps from the k-mesh to the true extrema, and the spin–orbit shift"], "electron_barrier_eV": 0.88, "hole_barrier_eV": 1.38, "hse06_band_gap_eV": 2.26, "interface_energy_J_per_m2": 1.07, "interface_energy_with_no_reservoir_J_per_m2": 1.07, "values_are": "means over the cells", "cells_without_a_result": 0, "barrier_standard_error_eV": 0.07, "barrier_standard_error_is": "from the 0.14 eV by which such a contact's cells usually scatter", "chemical_potentials_against_the_elements_eV": {"Al": -0.75, "P": -0.75, "Ag": 0.0}, "cells": [{"contact_face": "(111)", "contact_strains_percent": [6.1, -0.5], "area_angstrom2": 84.7, "formula": "Ag66Al52P52", "electron_barrier_eV": 0.89, "hole_barrier_eV": 1.37, "interface_energy_J_per_m2": 1.05, "k_mesh": [4, 2, 1], "largest_force_eV_per_angstrom": 0.046, "relaxation_settled": true, "thickest_mixed_layer_angstrom": 0.0, "contact_atoms": 66, "contact_atoms_over_3.6_angstrom_from_the_semiconductors": 44, "structure_from_the_learned_potential": {"lattice_angstrom": [[7.738, 0.0, 0.0], [0.0, 10.944, 0.0], [-0.261, 4.878, 39.348]], "species": ["Ag", "Ag", "Ag", "Ag", "Ag", "Ag", "Ag", "Ag", "Ag", "Ag", "Ag", "Ag", "Ag", "Ag", "Ag", "Ag", "Ag", "Ag", "Ag", "Ag", "Ag", "Ag", "P", "P", "P", "Al", "Al", "Al", "P", "Al", "P", "P", "P", "P", "Al", "Al", "Al", "Al", "Al", "Al", "Al", "Al", "P", "P", "P", "P", "Al", "P", "Al", "P", "Al", "P", "Al", "P", "Al", "P", "Al", "P", "Al", "P", "Al", "P", "Al", "P", "Al", "P", "Al", "P", "Al", "P", "Al", "P", "Al", "P", "Al", "P", "Al", "P", "Al", "P", "Al", "P", "Al", "P", "Al", "P", "Al", "P", "Al", "P", "Al", "P", "Al", "P", "Al", "P", "Al", "P", "Al", "P", "Al", "P", "P", "P", "P", "P", "Al", "Al", "Al", "Al", "Al", "Al", "Al", "Al", "P", "P", "P", "P", "Al", "P", "Al", "Al", "Al", "P", "P", "P", "Ag", "Ag", "Ag", "Ag", "Ag", "Ag", "Ag", "Ag", "Ag", "Ag", "Ag", "Ag", "Ag", "Ag", "Ag", "Ag", "Ag", "Ag", "Ag", "Ag", "Ag", "Ag", "Ag", "Ag", "Ag", "Ag", "Ag", "Ag", "Ag", "Ag", "Ag", "Ag", "Ag", "Ag", "Ag", "Ag", "Ag", "Ag", "Ag", "Ag", "Ag", "Ag", "Ag", "Ag"], "cartesian_positions_angstrom": [[0.376, 8.322, -16.21], [3.202, 9.346, -16.207], [6.765, 2.341, -16.204], [7.471, 5.378, -16.201], [1.144, 0.368, -16.187], [6.036, 10.331, -16.187], [2.534, 6.273, -16.165], [1.818, 3.378, -16.163], [3.924, 1.334, -16.162], [4.645, 4.334, -16.151], [5.288, 7.262, -16.139], [2.084, 7.936, -13.973], [4.907, 8.948, -13.965], [6.404, 4.061, -13.956], [0.051, 10.082, -13.943], [3.493, 2.932, -13.875], [0.778, 1.986, -13.837], [5.732, 1.152, -13.798], [6.981, 7.044, -13.777], [1.411, 5.164, -13.76], [2.924, 11.039, -13.688], [4.248, 6.042, -13.577], [0.06, 4.204, -11.687], [3.953, 4.276, -11.665], [3.814, 9.623, -11.669], [5.835, 2.799, -11.618], [2.01, 2.852, -11.586], [5.782, 8.229, -11.548], [7.7, 9.585, -11.541], [1.891, 8.272, -11.418], [1.973, 1.394, -9.717], [5.821, 1.39, -9.711], [5.784, 6.828, -9.659], [1.927, 6.796, -9.619], [3.893, 10.96, -9.708], [7.718, 5.468, -9.685], [0.024, 10.989, -9.67], [3.868, 5.467, -9.635], [1.938, 2.733, -7.743], [5.804, 2.736, -7.738], [5.815, 8.23, -7.733], [1.94, 8.224, -7.717], [3.878, 9.592, -7.764], [7.737, 4.095, -7.753], [0.013, 9.601, -7.743], [3.87, 4.09, -7.723], [0.001, 0.005, -5.794], [5.811, 6.845, -5.812], [0.001, 5.469, -5.807], [5.804, 1.367, -5.81], [3.872, 0.0, -5.805], [1.937, 6.839, -5.802], [3.874, 5.478, -5.796], [1.937, 1.366, -5.81], [1.935, 2.736, -3.869], [0.0, 9.576, -3.869], [1.935, 8.208, -3.869], [0.0, 4.104, -3.869], [5.804, 2.736, -3.869], [3.869, 9.576, -3.869], [5.804, 8.208, -3.869], [3.869, 4.104, -3.869], [3.869, 5.472, -1.935], [1.935, 1.368, -1.935], [3.869, 10.944, -1.935], [1.935, 6.84, -1.935], [0.0, 5.472, -1.935], [5.804, 1.368, -1.935], [0.0, 10.944, -1.935], [5.804, 6.84, -1.935], [5.804, 8.208, 0.0], [3.869, 4.104, 0.0], [5.804, 2.736, 0.0], [3.869, 9.576, 0.0], [1.935, 8.208, 0.0], [0.0, 4.104, 0.0], [1.935, 2.736, 0.0], [0.0, 9.576, 0.0], [0.0, 0.0, 1.935], [5.804, 6.84, 1.935], [0.0, 5.472, 1.935], [5.804, 1.368, 1.935], [3.869, 0.0, 1.935], [1.935, 6.84, 1.935], [3.869, 5.472, 1.935], [1.935, 1.368, 1.935], [1.935, 2.736, 3.869], [0.0, 9.576, 3.869], [1.935, 8.208, 3.869], [0.0, 4.104, 3.869], [5.804, 2.736, 3.869], [3.869, 9.576, 3.869], [5.804, 8.208, 3.869], [3.869, 4.104, 3.869], [3.864, 5.472, 5.796], [1.936, 1.368, 5.81], [3.865, -0.006, 5.809], [1.929, 6.834, 5.808], [-0.004, 5.467, 5.807], [5.8, 1.363, 5.802], [-0.001, 0.002, 5.798], [5.8, 6.834, 5.808], [7.728, 9.556, 7.723], [3.869, 4.117, 7.741], [3.858, 9.56, 7.752], [-0.004, 4.105, 7.76], [5.795, 2.74, 7.723], [1.924, 8.202, 7.737], [1.934, 2.745, 7.738], [5.796, 8.198, 7.741], [7.717, 10.931, 9.636], [3.878, 5.5, 9.669], [3.832, 10.925, 9.69], [0.009, 5.471, 9.701], [5.776, 1.316, 9.629], [1.899, 1.344, 9.667], [1.935, 6.845, 9.7], [5.826, 6.847, 9.707], [5.753, 2.785, 11.442], [3.822, 4.101, 11.541], [1.903, 2.746, 11.558], [5.841, 8.298, 11.577], [1.916, 8.25, 11.603], [0.036, 9.726, 11.659], [7.677, 4.143, 11.665], [3.885, 9.638, 11.68], [0.317, 0.556, 13.577], [6.772, 5.562, 13.673], [5.22, 10.583, 13.76], [3.071, 1.548, 13.787], [1.829, 6.602, 13.791], [4.608, 7.439, 13.828], [7.329, 8.382, 13.871], [3.903, 4.603, 13.937], [2.467, 9.499, 13.938], [0.99, 3.438, 13.971], [5.891, 2.417, 13.995], [6.965, 10.194, 16.102], [2.016, 0.224, 16.155], [0.678, 5.212, 16.154], [6.279, 7.138, 16.154], [5.617, 4.234, 16.18], [2.779, 3.222, 16.19], [4.189, 9.171, 16.194], [1.336, 8.197, 16.186], [3.458, 6.202, 16.203], [4.798, 1.155, 16.214], [7.665, 2.155, 16.218], [5.887, 8.848, 18.492], [3.057, 7.862, 18.514], [0.254, 6.862, 18.496], [6.562, 0.874, 18.509], [3.744, 10.827, 18.529], [0.937, 9.858, 18.496], [7.288, 3.876, 18.503], [4.474, 2.885, 18.506], [1.667, 1.888, 18.504], [5.184, 5.882, 18.512], [2.362, 4.882, 18.518], [5.466, 10.522, 20.845], [2.658, 9.525, 20.844], [7.585, 8.543, 20.832], [6.15, 2.548, 20.845], [3.356, 1.565, 20.858], [0.557, 0.586, 20.829], [6.889, 5.553, 20.831], [4.071, 4.571, 20.834], [1.244, 3.564, 20.824], [4.768, 7.54, 20.847], [1.954, 6.558, 20.849]]}, "structure_relaxed_in_r2scan": {"lattice_angstrom": [[7.738, 0.0, 0.0], [0.0, 10.944, 0.0], [-0.198, 4.855, 39.314]], "species": ["Ag", "Ag", "Ag", "Ag", "Ag", "Ag", "Ag", "Ag", "Ag", "Ag", "Ag", "Ag", "Ag", "Ag", "Ag", "Ag", "Ag", "Ag", "Ag", "Ag", "Ag", "Ag", "P", "P", "P", "Al", "Al", "Al", "P", "Al", "P", "P", "P", "P", "Al", "Al", "Al", "Al", "Al", "Al", "Al", "Al", "P", "P", "P", "P", "Al", "P", "Al", "P", "Al", "P", "Al", "P", "Al", "P", "Al", "P", "Al", "P", "Al", "P", "Al", "P", "Al", "P", "Al", "P", "Al", "P", "Al", "P", "Al", "P", "Al", "P", "Al", "P", "Al", "P", "Al", "P", "Al", "P", "Al", "P", "Al", "P", "Al", "P", "Al", "P", "Al", "P", "Al", "P", "Al", "P", "Al", "P", "Al", "P", "P", "P", "P", "P", "Al", "Al", "Al", "Al", "Al", "Al", "Al", "Al", "P", "P", "P", "P", "Al", "P", "Al", "Al", "Al", "P", "P", "P", "Ag", "Ag", "Ag", "Ag", "Ag", "Ag", "Ag", "Ag", "Ag", "Ag", "Ag", "Ag", "Ag", "Ag", "Ag", "Ag", "Ag", "Ag", "Ag", "Ag", "Ag", "Ag", "Ag", "Ag", "Ag", "Ag", "Ag", "Ag", "Ag", "Ag", "Ag", "Ag", "Ag", "Ag", "Ag", "Ag", "Ag", "Ag", "Ag", "Ag", "Ag", "Ag", "Ag", "Ag"], "cartesian_positions_angstrom": [[0.358, 8.34, -16.211], [3.206, 9.375, -16.205], [6.754, 2.342, -16.192], [7.462, 5.391, -16.207], [1.125, 0.352, -16.201], [6.03, 10.35, -16.185], [2.516, 6.262, -16.177], [1.807, 3.401, -16.154], [3.904, 1.33, -16.164], [4.639, 4.359, -16.149], [5.274, 7.253, -16.135], [2.065, 7.927, -14.027], [4.89, 8.955, -13.974], [6.416, 4.066, -13.962], [0.06, 10.116, -13.923], [3.518, 2.966, -13.906], [0.812, 1.976, -13.875], [5.734, 1.156, -13.806], [6.95, 7.039, -13.792], [1.385, 5.172, -13.749], [2.959, 11.055, -13.654], [4.215, 6.015, -13.582], [0.066, 4.164, -11.67], [3.939, 4.237, -11.636], [3.83, 9.614, -11.632], [5.831, 2.795, -11.62], [2.014, 2.813, -11.592], [5.772, 8.211, -11.557], [7.715, 9.541, -11.541], [1.921, 8.23, -11.483], [1.971, 1.381, -9.709], [5.83, 1.385, -9.719], [5.795, 6.822, -9.66], [1.934, 6.801, -9.634], [3.901, 10.961, -9.704], [7.73, 5.465, -9.695], [0.026, 10.97, -9.69], [3.872, 5.469, -9.642], [1.937, 2.732, -7.755], [5.812, 2.733, -7.756], [5.818, 8.225, -7.746], [1.941, 8.224, -7.738], [3.882, 9.59, -7.758], [7.741, 4.101, -7.752], [0.011, 9.599, -7.745], [3.874, 4.089, -7.726], [0.003, 0.003, -5.803], [5.81, 6.846, -5.811], [0.004, 5.47, -5.814], [5.806, 1.37, -5.812], [3.872, -0.0, -5.811], [1.939, 6.844, -5.807], [3.875, 5.475, -5.805], [1.937, 1.37, -5.81], [1.935, 2.736, -3.869], [0.0, 9.576, -3.869], [1.935, 8.208, -3.869], [0.0, 4.104, -3.869], [5.804, 2.736, -3.869], [3.869, 9.576, -3.869], [5.804, 8.208, -3.869], [3.869, 4.104, -3.869], [3.869, 5.472, -1.935], [1.935, 1.368, -1.935], [3.869, 10.944, -1.935], [1.935, 6.84, -1.935], [0.0, 5.472, -1.935], [5.804, 1.368, -1.935], [0.0, 10.944, -1.935], [5.804, 6.84, -1.935], [5.804, 8.208, 0.0], [3.869, 4.104, 0.0], [5.804, 2.736, 0.0], [3.869, 9.576, 0.0], [1.935, 8.208, 0.0], [0.0, 4.104, 0.0], [1.935, 2.736, 0.0], [0.0, 9.576, 0.0], [0.0, 0.0, 1.935], [5.804, 6.84, 1.935], [0.0, 5.472, 1.935], [5.804, 1.368, 1.935], [3.869, 0.0, 1.935], [1.935, 6.84, 1.935], [3.869, 5.472, 1.935], [1.935, 1.368, 1.935], [1.935, 2.736, 3.869], [0.0, 9.576, 3.869], [1.935, 8.208, 3.869], [0.0, 4.104, 3.869], [5.804, 2.736, 3.869], [3.869, 9.576, 3.869], [5.804, 8.208, 3.869], [3.869, 4.104, 3.869], [3.862, 5.475, 5.802], [1.933, 1.374, 5.812], [3.864, -0.004, 5.815], [1.927, 6.842, 5.812], [-0.006, 5.47, 5.813], [5.797, 1.372, 5.807], [-0.004, 0.004, 5.804], [5.797, 6.841, 5.809], [7.724, 9.566, 7.725], [3.86, 4.128, 7.744], [3.854, 9.572, 7.756], [-0.008, 4.112, 7.758], [5.788, 2.75, 7.74], [1.921, 8.208, 7.756], [1.931, 2.749, 7.75], [5.79, 8.204, 7.754], [7.706, 10.946, 9.641], [3.862, 5.507, 9.683], [3.829, 10.934, 9.703], [0.001, 5.479, 9.704], [5.768, 1.334, 9.643], [1.896, 1.349, 9.667], [1.923, 6.857, 9.717], [5.814, 6.849, 9.704], [5.74, 2.782, 11.481], [3.801, 4.087, 11.531], [1.874, 2.739, 11.566], [5.837, 8.278, 11.588], [1.902, 8.263, 11.622], [0.01, 9.714, 11.628], [7.662, 4.142, 11.643], [3.884, 9.619, 11.669], [0.322, 0.516, 13.604], [6.8, 5.586, 13.66], [5.204, 10.588, 13.77], [3.043, 1.545, 13.812], [1.84, 6.61, 13.814], [4.643, 7.428, 13.866], [7.369, 8.417, 13.894], [3.9, 4.604, 13.931], [2.497, 9.496, 13.958], [0.963, 3.441, 13.983], [5.885, 2.397, 14.03], [6.962, 10.189, 16.11], [2.002, 0.209, 16.168], [0.66, 5.204, 16.163], [6.286, 7.152, 16.161], [5.613, 4.234, 16.188], [2.776, 3.232, 16.195], [4.197, 9.172, 16.206], [1.352, 8.207, 16.196], [3.45, 6.191, 16.208], [4.78, 1.15, 16.227], [7.664, 2.156, 16.237], [5.894, 8.844, 18.493], [3.077, 7.857, 18.502], [0.272, 6.872, 18.474], [6.563, 0.87, 18.504], [3.746, 10.823, 18.535], [0.94, 9.856, 18.509], [7.286, 3.863, 18.51], [4.473, 2.88, 18.5], [1.682, 1.881, 18.497], [5.2, 5.894, 18.509], [2.361, 4.882, 18.526], [5.492, 10.514, 20.819], [2.673, 9.507, 20.816], [7.605, 8.53, 20.816], [6.16, 2.533, 20.826], [3.376, 1.552, 20.853], [0.575, 0.586, 20.809], [6.92, 5.553, 20.806], [4.104, 4.576, 20.803], [1.273, 3.544, 20.798], [4.796, 7.537, 20.837], [1.979, 6.562, 20.835]]}}, {"contact_face": "(100)", "contact_strains_percent": [5.4, -0.7], "area_angstrom2": 105.9, "formula": "Ag86Al75P75", "electron_barrier_eV": 0.84, "hole_barrier_eV": 1.42, "interface_energy_J_per_m2": 1.12, "k_mesh": [4, 2, 1], "largest_force_eV_per_angstrom": 0.056, "relaxation_settled": true, "thickest_mixed_layer_angstrom": 0.0, "contact_atoms": 86, "contact_atoms_over_3.6_angstrom_from_the_semiconductors": 60, "structure_from_the_learned_potential": {"lattice_angstrom": [[-7.738, 5.472, 0.0], [-3.869, -10.944, 0.0], [-1.969, 3.618, 43.627]], "species": ["Ag", "Ag", "Ag", "Ag", "Ag", "Ag", "Ag", "Ag", "Ag", "Ag", "Ag", "Ag", "Ag", "Ag", "Ag", "Ag", "Ag", "Ag", "Ag", "Ag", "Ag", "Ag", "Ag", "Ag", "Ag", "P", "P", "P", "P", "Al", "Al", "Al", "P", "Al", "Al", "Al", "Al", "P", "Al", "Al", "P", "P", "P", "Al", "P", "P", "P", "P", "P", "P", "Al", "Al", "Al", "Al", "Al", "Al", "Al", "Al", "Al", "Al", "P", "P", "P", "P", "P", "Al", "P", "Al", "P", "Al", "P", "Al", "P", "Al", "P", "Al", "P", "Al", "P", "Al", "P", "Al", "P", "Al", "P", "Al", "P", "Al", "P", "Al", "P", "Al", "P", "Al", "P", "Al", "P", "Al", "P", "Al", "P", "Al", "P", "Al", "P", "Al", "P", "Al", "P", "Al", "P", "Al", "P", "Al", "P", "Al", "P", "Al", "P", "Al", "P", "Al", "P", "Al", "P", "Al", "P", "Al", "P", "Al", "P", "Al", "P", "Al", "P", "P", "P", "P", "P", "P", "Al", "Al", "Al", "Al", "Al", "Al", "Al", "Al", "Al", "Al", "P", "P", "P", "P", "P", "Al", "P", "P", "P", "Al", "P", "P", "Al", "Al", "Al", "Al", "Al", "P", "Al", "Al", "Al", "P", "P", "P", "P", "Ag", "Ag", "Ag", "Ag", "Ag", "Ag", "Ag", "Ag", "Ag", "Ag", "Ag", "Ag", "Ag", "Ag", "Ag", "Ag", "Ag", "Ag", "Ag", "Ag", "Ag", "Ag", "Ag", "Ag", "Ag", "Ag", "Ag", "Ag", "Ag", "Ag", "Ag", "Ag", "Ag", "Ag", "Ag", "Ag", "Ag", "Ag", "Ag", "Ag", "Ag", "Ag", "Ag", "Ag", "Ag", "Ag", "Ag", "Ag", "Ag", "Ag", "Ag", "Ag", "Ag", "Ag", "Ag", "Ag", "Ag", "Ag", "Ag", "Ag", "Ag"], "cartesian_positions_angstrom": [[-1.922, -1.213, -17.927], [-3.784, 2.458, -17.864], [-4.823, -0.297, -17.849], [-4.783, -9.346, -17.858], [-9.585, -4.81, -17.82], [-6.709, 3.346, -17.8], [-2.923, -3.896, -17.802], [-6.671, -5.777, -17.799], [-8.686, -2.058, -17.785], [-5.78, -2.989, -17.8], [-7.774, 0.7, -17.753], [-3.809, -6.684, -17.741], [-7.741, 5.219, -16.015], [-2.833, 0.536, -15.953], [-5.631, 1.514, -15.898], [-4.767, -4.897, -15.864], [-8.472, -6.652, -15.83], [-7.673, -3.87, -15.801], [-6.849, -1.136, -15.758], [-10.584, -2.982, -15.738], [-1.252, -2.821, -15.735], [-9.656, -0.295, -15.675], [-4.056, -1.969, -15.617], [-5.726, -7.637, -15.601], [-6.726, 3.449, -14.225], [-5.848, -4.054, -13.662], [-1.952, 1.524, -13.654], [-1.872, -4.015, -13.595], [-9.643, -3.928, -13.578], [-3.824, -0.008, -13.57], [-7.804, -5.455, -13.547], [-7.752, -0.032, -13.503], [-5.795, 1.27, -13.371], [-3.836, -5.324, -13.441], [-3.854, -10.688, -13.422], [-5.788, -2.748, -11.67], [-5.828, -8.177, -11.641], [-3.838, -1.392, -11.646], [-1.903, -2.741, -11.595], [-9.663, -2.71, -11.586], [-3.87, -6.832, -11.639], [-7.731, 4.132, -11.615], [-7.75, -6.815, -11.608], [-5.786, 2.749, -11.518], [-7.723, -1.395, -11.588], [-1.934, 1.382, -9.707], [-5.787, -4.091, -9.706], [-1.919, -4.115, -9.676], [-9.671, -4.093, -9.666], [-5.792, 1.358, -9.626], [-3.855, -0.005, -9.688], [-3.867, -5.47, -9.675], [-7.728, -5.446, -9.663], [-7.723, -0.009, -9.657], [-7.732, 5.497, -9.647], [-5.794, -2.735, -7.75], [-5.803, -8.206, -7.747], [-1.93, -2.742, -7.736], [-9.67, -2.732, -7.726], [-5.794, 2.745, -7.709], [-3.858, -1.369, -7.753], [-3.867, -6.84, -7.746], [-7.73, -6.831, -7.743], [-7.736, 4.102, -7.739], [-7.731, -1.374, -7.732], [-3.864, -0.002, -5.806], [-5.798, -4.1, -5.814], [-7.732, -5.467, -5.8], [-5.799, 1.364, -5.796], [-7.74, 5.475, -5.8], [-1.932, -4.107, -5.806], [-3.869, -5.472, -5.804], [-1.933, 1.371, -5.814], [-7.735, 0.0, -5.799], [-9.672, -4.107, -5.803], [-5.804, -8.208, -3.869], [-3.869, -1.368, -3.869], [-5.804, -2.736, -3.869], [-7.738, -6.84, -3.869], [-9.673, -2.736, -3.869], [-7.738, 4.104, -3.869], [-1.935, -2.736, -3.869], [-3.869, -6.84, -3.869], [-5.804, 2.736, -3.869], [-7.738, -1.368, -3.869], [-3.869, -5.472, -1.935], [-1.935, 1.368, -1.935], [-3.869, 0.0, -1.935], [-5.804, -4.104, -1.935], [-7.738, 0.0, -1.935], [-9.673, -4.104, -1.935], [-7.738, 5.472, -1.935], [-1.935, -4.104, -1.935], [-7.738, -5.472, -1.935], [-5.804, 1.368, -1.935], [-1.935, -2.736, 0.0], [-3.869, -6.84, 0.0], [-5.804, -8.208, 0.0], [-3.869, -1.368, 0.0], [-5.804, 2.736, 0.0], [-7.738, -1.368, 0.0], [-9.673, -2.736, 0.0], [-7.738, 4.104, 0.0], [-5.804, -2.736, 0.0], [-7.738, -6.84, 0.0], [-7.738, 5.472, 1.935], [-1.935, -4.104, 1.935], [-3.869, -5.472, 1.935], [-1.935, 1.368, 1.935], [-7.738, -5.472, 1.935], [-5.804, 1.368, 1.935], [-7.738, 0.0, 1.935], [-9.673, -4.104, 1.935], [-3.869, 0.0, 1.935], [-5.804, -4.104, 1.935], [-9.673, -2.736, 3.869], [-7.738, 4.104, 3.869], [-1.935, -2.736, 3.869], [-3.869, -6.84, 3.869], [-5.804, -2.736, 3.869], [-7.738, -6.84, 3.869], [-5.804, 2.736, 3.869], [-7.738, -1.368, 3.869], [-5.804, -8.208, 3.869], [-3.869, -1.368, 3.869], [-7.742, -0.004, 5.802], [-9.678, -4.11, 5.801], [-7.746, 5.471, 5.802], [-1.938, -4.111, 5.804], [-3.87, -0.006, 5.809], [-5.804, -4.104, 5.812], [-7.738, -5.47, 5.802], [-5.805, 1.36, 5.794], [-3.875, -5.476, 5.806], [-1.939, 1.367, 5.812], [-7.743, -1.382, 7.732], [-7.748, 4.093, 7.739], [-7.742, -6.839, 7.742], [-3.879, -6.848, 7.745], [-3.87, -1.377, 7.753], [-5.805, 2.736, 7.71], [-9.683, -2.74, 7.728], [-1.942, -2.75, 7.738], [-5.815, -8.214, 7.749], [-5.806, -2.743, 7.751], [-7.751, 5.483, 9.651], [-7.741, -0.021, 9.66], [-7.747, -5.457, 9.663], [-3.885, -5.482, 9.677], [-3.874, -0.018, 9.691], [-5.81, 1.346, 9.625], [-9.69, -4.105, 9.666], [-1.936, -4.128, 9.676], [-5.805, -4.103, 9.704], [-1.952, 1.369, 9.706], [-5.808, 2.733, 11.518], [-7.747, -1.41, 11.588], [-7.772, -6.83, 11.604], [-7.755, 4.114, 11.615], [-9.686, -2.727, 11.588], [-3.893, -6.849, 11.636], [-3.863, -1.41, 11.644], [-1.927, -2.758, 11.598], [-5.851, -8.192, 11.641], [-5.814, -2.765, 11.67], [-3.884, -10.702, 13.421], [-3.868, -5.339, 13.436], [-5.828, 1.251, 13.368], [-7.782, -0.054, 13.509], [-7.834, -5.476, 13.548], [-3.858, -0.026, 13.569], [-9.671, -3.946, 13.581], [-1.902, -4.036, 13.596], [-1.986, 1.505, 13.652], [-5.88, -4.073, 13.662], [-6.758, 3.435, 14.215], [-5.766, -7.661, 15.604], [-4.076, -2.0, 15.616], [-9.684, -0.322, 15.673], [-10.622, -3.008, 15.74], [-6.874, -1.167, 15.757], [-1.258, -2.864, 15.746], [-7.708, -3.899, 15.799], [-8.511, -6.675, 15.828], [-4.804, -4.928, 15.858], [-5.673, 1.489, 15.893], [-2.87, 0.518, 15.947], [-7.779, 5.196, 16.012], [-3.842, -6.711, 17.739], [-7.802, 0.666, 17.753], [-5.813, -3.02, 17.797], [-8.717, -2.091, 17.783], [-2.959, -3.925, 17.794], [-6.705, -5.805, 17.802], [-6.744, 3.318, 17.797], [-9.618, -4.838, 17.82], [-4.857, -0.325, 17.844], [-4.821, -9.369, 17.856], [-3.824, 2.433, 17.864], [-1.966, -1.238, 17.915], [-2.897, 0.614, 19.844], [-7.701, 5.17, 19.799], [-8.69, -6.68, 19.814], [-3.897, -2.13, 19.84], [-8.7, 2.422, 19.814], [-5.818, 1.523, 19.813], [-4.823, -4.872, 19.801], [-9.684, -0.286, 19.796], [-6.8, -1.191, 19.797], [-5.774, -7.586, 19.844], [-10.617, -3.015, 19.812], [-7.715, -3.944, 19.799], [-1.927, -1.217, 21.8], [-6.778, 3.355, 21.808], [-3.86, 2.434, 21.816], [-2.897, -3.947, 21.818], [-7.753, 0.614, 21.821], [-4.851, -0.296, 21.814], [-3.845, -6.674, 21.825], [-8.699, -2.112, 21.806], [-5.804, -3.032, 21.802], [-4.807, -9.427, 21.808], [-9.661, -4.851, 21.806], [-6.75, -5.77, 21.815], [-8.737, 2.456, 23.825], [-5.834, 1.521, 23.782], [-2.889, 0.594, 23.797], [-9.651, -0.296, 23.835], [-6.764, -1.224, 23.825], [-3.882, -2.113, 23.818], [-10.621, -3.033, 23.816], [-7.714, -3.935, 23.786], [-4.816, -4.84, 23.815], [-7.745, 5.169, 23.816], [-8.695, -6.682, 23.776], [-5.76, -7.603, 23.811]]}, "structure_relaxed_in_r2scan": {"lattice_angstrom": [[-7.738, 5.472, 0.0], [-3.869, -10.944, 0.0], [-1.968, 3.695, 43.653]], "species": ["Ag", "Ag", "Ag", "Ag", "Ag", "Ag", "Ag", "Ag", "Ag", "Ag", "Ag", "Ag", "Ag", "Ag", "Ag", "Ag", "Ag", "Ag", "Ag", "Ag", "Ag", "Ag", "Ag", "Ag", "Ag", "P", "P", "P", "P", "Al", "Al", "Al", "P", "Al", "Al", "Al", "Al", "P", "Al", "Al", "P", "P", "P", "Al", "P", "P", "P", "P", "P", "P", "Al", "Al", "Al", "Al", "Al", "Al", "Al", "Al", "Al", "Al", "P", "P", "P", "P", "P", "Al", "P", "Al", "P", "Al", "P", "Al", "P", "Al", "P", "Al", "P", "Al", "P", "Al", "P", "Al", "P", "Al", "P", "Al", "P", "Al", "P", "Al", "P", "Al", "P", "Al", "P", "Al", "P", "Al", "P", "Al", "P", "Al", "P", "Al", "P", "Al", "P", "Al", "P", "Al", "P", "Al", "P", "Al", "P", "Al", "P", "Al", "P", "Al", "P", "Al", "P", "Al", "P", "Al", "P", "Al", "P", "Al", "P", "Al", "P", "Al", "P", "P", "P", "P", "P", "P", "Al", "Al", "Al", "Al", "Al", "Al", "Al", "Al", "Al", "Al", "P", "P", "P", "P", "P", "Al", "P", "P", "P", "Al", "P", "P", "Al", "Al", "Al", "Al", "Al", "P", "Al", "Al", "Al", "P", "P", "P", "P", "Ag", "Ag", "Ag", "Ag", "Ag", "Ag", "Ag", "Ag", "Ag", "Ag", "Ag", "Ag", "Ag", "Ag", "Ag", "Ag", "Ag", "Ag", "Ag", "Ag", "Ag", "Ag", "Ag", "Ag", "Ag", "Ag", "Ag", "Ag", "Ag", "Ag", "Ag", "Ag", "Ag", "Ag", "Ag", "Ag", "Ag", "Ag", "Ag", "Ag", "Ag", "Ag", "Ag", "Ag", "Ag", "Ag", "Ag", "Ag", "Ag", "Ag", "Ag", "Ag", "Ag", "Ag", "Ag", "Ag", "Ag", "Ag", "Ag", "Ag", "Ag"], "cartesian_positions_angstrom": [[-1.9, -1.256, -17.974], [-3.773, 2.409, -17.874], [-4.8, -0.358, -17.86], [-4.786, -9.37, -17.885], [-9.571, -4.839, -17.826], [-6.697, 3.295, -17.798], [-2.924, -3.922, -17.801], [-6.678, -5.828, -17.816], [-8.684, -2.095, -17.814], [-5.783, -3.029, -17.817], [-7.796, 0.675, -17.734], [-3.8, -6.708, -17.752], [-7.732, 5.212, -16.06], [-2.803, 0.474, -15.976], [-5.598, 1.44, -15.92], [-4.79, -4.924, -15.88], [-8.437, -6.705, -15.823], [-7.656, -3.92, -15.838], [-6.905, -1.172, -15.779], [-10.544, -2.996, -15.742], [-1.358, -2.777, -15.705], [-9.688, -0.302, -15.686], [-4.135, -1.975, -15.572], [-5.7, -7.699, -15.619], [-6.744, 3.411, -14.329], [-5.84, -4.038, -13.637], [-1.941, 1.518, -13.639], [-1.882, -4.028, -13.576], [-9.643, -3.938, -13.565], [-3.831, 0.022, -13.576], [-7.794, -5.446, -13.561], [-7.747, -0.014, -13.536], [-5.805, 1.302, -13.358], [-3.851, -5.336, -13.455], [-3.845, -10.72, -13.453], [-5.782, -2.722, -11.67], [-5.822, -8.169, -11.644], [-3.839, -1.362, -11.645], [-1.905, -2.716, -11.6], [-9.661, -2.692, -11.6], [-3.871, -6.813, -11.627], [-7.73, 4.149, -11.602], [-7.746, -6.804, -11.613], [-5.79, 2.761, -11.517], [-7.72, -1.37, -11.599], [-1.931, 1.398, -9.7], [-5.79, -4.074, -9.704], [-1.919, -4.098, -9.677], [-9.671, -4.079, -9.67], [-5.789, 1.372, -9.616], [-3.85, 0.01, -9.698], [-3.867, -5.45, -9.686], [-7.728, -5.433, -9.682], [-7.721, 0.009, -9.677], [-7.734, 5.507, -9.656], [-5.793, -2.726, -7.755], [-5.802, -8.194, -7.751], [-1.926, -2.732, -7.742], [-9.668, -2.724, -7.735], [-5.792, 2.754, -7.709], [-3.856, -1.358, -7.754], [-3.866, -6.827, -7.749], [-7.731, -6.817, -7.746], [-7.733, 4.115, -7.734], [-7.731, -1.361, -7.739], [-3.862, 0.0, -5.81], [-5.797, -4.094, -5.811], [-7.731, -5.463, -5.804], [-5.798, 1.368, -5.791], [-7.738, 5.479, -5.801], [-1.931, -4.102, -5.805], [-3.867, -5.469, -5.808], [-1.932, 1.377, -5.811], [-7.734, 0.002, -5.805], [-9.67, -4.1, -5.802], [-5.804, -8.208, -3.869], [-3.869, -1.368, -3.869], [-5.804, -2.736, -3.869], [-7.738, -6.84, -3.869], [-9.673, -2.736, -3.869], [-7.738, 4.104, -3.869], [-1.935, -2.736, -3.869], [-3.869, -6.84, -3.869], [-5.804, 2.736, -3.869], [-7.738, -1.368, -3.869], [-3.869, -5.472, -1.935], [-1.935, 1.368, -1.935], [-3.869, 0.0, -1.935], [-5.804, -4.104, -1.935], [-7.738, 0.0, -1.935], [-9.673, -4.104, -1.935], [-7.738, 5.472, -1.935], [-1.935, -4.104, -1.935], [-7.738, -5.472, -1.935], [-5.804, 1.368, -1.935], [-1.935, -2.736, 0.0], [-3.869, -6.84, 0.0], [-5.804, -8.208, 0.0], [-3.869, -1.368, 0.0], [-5.804, 2.736, 0.0], [-7.738, -1.368, 0.0], [-9.673, -2.736, 0.0], [-7.738, 4.104, 0.0], [-5.804, -2.736, 0.0], [-7.738, -6.84, 0.0], [-7.738, 5.472, 1.935], [-1.935, -4.104, 1.935], [-3.869, -5.472, 1.935], [-1.935, 1.368, 1.935], [-7.738, -5.472, 1.935], [-5.804, 1.368, 1.935], [-7.738, 0.0, 1.935], [-9.673, -4.104, 1.935], [-3.869, 0.0, 1.935], [-5.804, -4.104, 1.935], [-9.673, -2.736, 3.869], [-7.738, 4.104, 3.869], [-1.935, -2.736, 3.869], [-3.869, -6.84, 3.869], [-5.804, -2.736, 3.869], [-7.738, -6.84, 3.869], [-5.804, 2.736, 3.869], [-7.738, -1.368, 3.869], [-5.804, -8.208, 3.869], [-3.869, -1.368, 3.869], [-7.742, -0.005, 5.806], [-9.678, -4.108, 5.8], [-7.746, 5.472, 5.803], [-1.939, -4.109, 5.803], [-3.87, -0.007, 5.813], [-5.805, -4.102, 5.81], [-7.739, -5.471, 5.806], [-5.805, 1.36, 5.791], [-3.875, -5.476, 5.81], [-1.941, 1.369, 5.81], [-7.746, -1.379, 7.736], [-7.748, 4.097, 7.731], [-7.745, -6.836, 7.744], [-3.88, -6.844, 7.747], [-3.871, -1.376, 7.753], [-5.806, 2.736, 7.714], [-9.683, -2.741, 7.736], [-1.94, -2.749, 7.744], [-5.816, -8.212, 7.754], [-5.808, -2.743, 7.757], [-7.754, 5.481, 9.654], [-7.743, -0.019, 9.676], [-7.75, -5.461, 9.681], [-3.887, -5.477, 9.687], [-3.872, -0.018, 9.701], [-5.811, 1.344, 9.62], [-9.691, -4.105, 9.667], [-1.94, -4.123, 9.678], [-5.81, -4.101, 9.703], [-1.952, 1.372, 9.702], [-5.817, 2.72, 11.526], [-7.746, -1.414, 11.59], [-7.777, -6.844, 11.607], [-7.756, 4.107, 11.592], [-9.688, -2.73, 11.6], [-3.896, -6.854, 11.622], [-3.866, -1.402, 11.644], [-1.932, -2.754, 11.608], [-5.85, -8.202, 11.649], [-5.806, -2.764, 11.676], [-3.877, -10.76, 13.431], [-3.882, -5.38, 13.447], [-5.838, 1.255, 13.375], [-7.783, -0.059, 13.516], [-7.833, -5.491, 13.55], [-3.862, -0.024, 13.574], [-9.676, -3.98, 13.563], [-1.913, -4.075, 13.579], [-1.972, 1.471, 13.639], [-5.875, -4.102, 13.63], [-6.762, 3.388, 14.324], [-5.716, -7.688, 15.593], [-4.134, -1.98, 15.6], [-9.704, -0.298, 15.705], [-10.566, -2.997, 15.727], [-6.912, -1.168, 15.778], [-1.357, -2.812, 15.704], [-7.688, -3.908, 15.824], [-8.474, -6.69, 15.83], [-4.825, -4.92, 15.875], [-5.627, 1.43, 15.929], [-2.844, 0.502, 15.97], [-7.768, 5.209, 16.04], [-3.842, -6.708, 17.733], [-7.822, 0.68, 17.744], [-5.811, -3.02, 17.812], [-8.714, -2.086, 17.796], [-2.955, -3.907, 17.795], [-6.713, -5.807, 17.827], [-6.73, 3.305, 17.77], [-9.602, -4.827, 17.83], [-4.832, -0.341, 17.882], [-4.816, -9.359, 17.866], [-3.798, 2.433, 17.871], [-1.951, -1.236, 17.941], [-2.88, 0.621, 19.861], [-7.671, 5.174, 19.791], [-8.696, -6.676, 19.824], [-3.891, -2.135, 19.871], [-8.702, 2.423, 19.821], [-5.824, 1.535, 19.8], [-4.821, -4.867, 19.807], [-9.687, -0.28, 19.784], [-6.794, -1.182, 19.804], [-5.766, -7.573, 19.856], [-10.616, -2.999, 19.818], [-7.718, -3.93, 19.82], [-1.916, -1.212, 21.81], [-6.779, 3.37, 21.814], [-3.848, 2.446, 21.82], [-2.886, -3.937, 21.834], [-7.756, 0.633, 21.821], [-4.849, -0.274, 21.82], [-3.839, -6.658, 21.834], [-8.706, -2.096, 21.812], [-5.803, -3.02, 21.814], [-4.793, -9.427, 21.809], [-9.669, -4.831, 21.827], [-6.752, -5.757, 21.83], [-8.728, 2.486, 23.857], [-5.833, 1.538, 23.782], [-2.881, 0.603, 23.803], [-9.639, -0.276, 23.841], [-6.769, -1.195, 23.829], [-3.886, -2.083, 23.832], [-10.634, -3.012, 23.835], [-7.717, -3.9, 23.802], [-4.815, -4.812, 23.825], [-7.742, 5.18, 23.847], [-8.69, -6.657, 23.775], [-5.741, -7.58, 23.819]]}}, {"contact_face": "(311)", "contact_strains_percent": [5.0, -3.8], "area_angstrom2": 84.7, "formula": "Ag54Al52P52", "electron_barrier_eV": 0.96, "hole_barrier_eV": 1.3, "interface_energy_J_per_m2": 1.13, "k_mesh": [4, 2, 1], "largest_force_eV_per_angstrom": 0.06, "relaxation_settled": true, "thickest_mixed_layer_angstrom": 0.0, "contact_atoms": 54, "contact_atoms_over_3.6_angstrom_from_the_semiconductors": 33, "structure_from_the_learned_potential": {"lattice_angstrom": [[3.869, 5.472, 0.0], [-11.608, 5.472, 0.0], [-5.2, 1.227, 36.551]], "species": ["Ag", "Ag", "Ag", "Ag", "Ag", "Ag", "Ag", "Ag", "Ag", "Ag", "Ag", "Ag", "Ag", "Ag", "Ag", "Al", "Al", "P", "Al", "P", "Al", "P", "P", "P", "P", "P", "P", "Al", "Al", "Al", "Al", "Al", "Al", "Al", "Al", "P", "P", "P", "P", "Al", "P", "Al", "P", "Al", "P", "Al", "P", "Al", "P", "Al", "P", "Al", "P", "Al", "P", "Al", "P", "Al", "P", "Al", "P", "Al", "P", "Al", "P", "Al", "P", "Al", "P", "Al", "P", "Al", "P", "Al", "P", "Al", "P", "Al", "P", "Al", "P", "Al", "P", "Al", "P", "Al", "P", "Al", "P", "Al", "P", "Al", "P", "Al", "P", "P", "P", "P", "P", "Al", "Al", "Al", "Al", "Al", "Al", "Al", "Al", "P", "P", "P", "P", "Al", "P", "Al", "P", "P", "Al", "P", "Al", "Ag", "Ag", "Ag", "Ag", "Ag", "Ag", "Ag", "Ag", "Ag", "Ag", "Ag", "Ag", "Ag", "Ag", "Ag", "Ag", "Ag", "Ag", "Ag", "Ag", "Ag", "Ag", "Ag", "Ag", "Ag", "Ag", "Ag", "Ag", "Ag", "Ag", "Ag", "Ag", "Ag", "Ag", "Ag", "Ag", "Ag", "Ag", "Ag"], "cartesian_positions_angstrom": [[-0.964, 5.072, -15.338], [-6.112, 5.058, -15.272], [-7.399, 10.516, -15.27], [-0.359, 2.351, -15.207], [-6.705, 7.822, -15.109], [-1.66, 7.789, -14.984], [-3.602, 4.38, -14.068], [-8.741, 4.363, -13.986], [-9.426, 7.084, -13.958], [1.446, 4.335, -13.922], [-2.894, 1.642, -13.897], [-4.216, 7.085, -13.737], [-0.398, 0.803, -12.889], [-6.847, 6.228, -12.838], [-1.554, 5.991, -12.778], [-1.891, 8.278, -11.651], [-5.808, 8.312, -11.644], [-0.019, 4.158, -11.679], [-1.918, 2.717, -11.598], [-7.694, 4.152, -11.626], [-9.663, 8.262, -11.586], [-7.745, 9.653, -11.627], [-3.819, 4.136, -11.617], [-1.911, 6.851, -9.71], [-5.794, 6.872, -9.712], [-9.684, 6.843, -9.681], [-1.923, 1.348, -9.654], [0.017, 5.457, -9.687], [-3.854, 5.506, -9.689], [-7.738, 5.505, -9.662], [-7.736, 10.921, -9.639], [-1.924, 8.222, -7.752], [-5.794, 8.216, -7.736], [-1.937, 2.741, -7.736], [-9.67, 8.209, -7.732], [-3.866, 4.124, -7.756], [-7.731, 4.117, -7.744], [0.002, 4.101, -7.742], [-7.73, 9.567, -7.707], [-7.734, 5.477, -5.799], [-5.796, 6.838, -5.809], [-3.862, 5.475, -5.804], [-1.929, 6.846, -5.818], [-0.002, 0.007, -5.791], [-9.672, 6.836, -5.805], [0.001, 5.472, -5.805], [-1.938, 1.37, -5.805], [-5.804, 8.208, -3.869], [-7.738, 4.104, -3.869], [-5.804, 2.736, -3.869], [-3.869, 4.104, -3.869], [1.935, 2.736, -3.869], [-7.738, 9.576, -3.869], [-1.935, 2.736, -3.869], [0.0, 4.104, -3.869], [-7.738, 5.472, -1.935], [-5.804, 6.84, -1.935], [-3.869, 5.472, -1.935], [-1.935, 6.84, -1.935], [0.0, 0.0, -1.935], [-9.673, 6.84, -1.935], [0.0, 5.472, -1.935], [-1.935, 1.368, -1.935], [-5.804, 8.208, 0.0], [-7.738, 4.104, 0.0], [-5.804, 2.736, 0.0], [-3.869, 4.104, 0.0], [1.935, 2.736, 0.0], [-7.738, 9.576, 0.0], [-1.935, 2.736, 0.0], [0.0, 4.104, 0.0], [-7.738, 5.472, 1.935], [-5.804, 6.84, 1.935], [-3.869, 5.472, 1.935], [-1.935, 6.84, 1.935], [0.0, 0.0, 1.935], [-9.673, 6.84, 1.935], [0.0, 5.472, 1.935], [-1.935, 1.368, 1.935], [-5.804, 8.208, 3.869], [-7.738, 4.104, 3.869], [-5.804, 2.736, 3.869], [-3.869, 4.104, 3.869], [1.935, 2.736, 3.869], [-7.738, 9.576, 3.869], [-1.935, 2.736, 3.869], [0.0, 4.104, 3.869], [-7.746, 5.469, 5.8], [-5.807, 6.826, 5.797], [-3.868, 5.471, 5.802], [-1.932, 6.837, 5.82], [-0.01, 0.006, 5.786], [-9.68, 6.832, 5.803], [0.0, 5.466, 5.811], [-1.942, 1.372, 5.82], [-7.751, 9.565, 7.699], [-7.746, 4.09, 7.738], [-3.872, 4.11, 7.752], [-0.007, 4.104, 7.762], [-5.816, 8.204, 7.71], [-9.683, 8.201, 7.729], [-1.935, 8.209, 7.75], [-1.944, 2.735, 7.761], [-7.781, 10.932, 9.618], [-7.764, 5.446, 9.674], [-3.859, 5.49, 9.67], [0.006, 5.454, 9.711], [-9.697, 6.807, 9.658], [-5.815, 6.822, 9.659], [-1.96, 1.381, 9.721], [-1.924, 6.858, 9.738], [-5.848, 8.318, 11.487], [-7.781, 9.617, 11.566], [-9.688, 8.235, 11.529], [-7.763, 4.171, 11.7], [-3.836, 4.211, 11.681], [-1.93, 8.333, 11.651], [-0.035, 4.126, 11.699], [-1.954, 2.703, 11.73], [-1.876, 5.969, 12.704], [-6.974, 6.283, 12.816], [-0.564, 0.7, 12.862], [-9.592, 5.389, 13.81], [-3.958, 2.537, 13.807], [0.668, 5.331, 13.842], [-4.47, 5.37, 13.88], [-5.177, 8.073, 13.991], [1.262, 2.572, 14.017], [-2.597, 7.354, 15.07], [-1.468, 1.889, 15.126], [-7.144, 4.588, 15.16], [-7.822, 7.365, 15.208], [-8.467, 10.057, 15.202], [-2.001, 4.584, 15.205], [-10.492, 6.55, 16.395], [0.503, 3.842, 16.404], [-0.121, 6.561, 16.367], [-4.62, 3.824, 16.343], [-5.26, 6.553, 16.367], [-5.926, 9.334, 16.386], [-8.589, 8.564, 17.664], [2.378, 5.836, 17.657], [-2.131, 3.091, 17.658], [-2.759, 5.838, 17.64], [-3.406, 8.552, 17.606], [-7.94, 5.827, 17.641], [-6.714, 10.509, 18.896], [0.397, 2.332, 18.864], [-0.238, 5.051, 18.877], [-0.879, 7.803, 18.843], [-5.389, 5.048, 18.828], [-6.041, 7.812, 18.838], [-8.698, 7.082, 20.119], [2.282, 4.313, 20.154], [-2.238, 1.599, 20.128], [-2.875, 4.342, 20.152], [-3.535, 7.06, 20.131], [-8.083, 4.313, 20.094]]}, "structure_relaxed_in_r2scan": {"lattice_angstrom": [[3.869, 5.472, 0.0], [-11.608, 5.472, 0.0], [-5.312, 1.107, 36.587]], "species": ["Ag", "Ag", "Ag", "Ag", "Ag", "Ag", "Ag", "Ag", "Ag", "Ag", "Ag", "Ag", "Ag", "Ag", "Ag", "Al", "Al", "P", "Al", "P", "Al", "P", "P", "P", "P", "P", "P", "Al", "Al", "Al", "Al", "Al", "Al", "Al", "Al", "P", "P", "P", "P", "Al", "P", "Al", "P", "Al", "P", "Al", "P", "Al", "P", "Al", "P", "Al", "P", "Al", "P", "Al", "P", "Al", "P", "Al", "P", "Al", "P", "Al", "P", "Al", "P", "Al", "P", "Al", "P", "Al", "P", "Al", "P", "Al", "P", "Al", "P", "Al", "P", "Al", "P", "Al", "P", "Al", "P", "Al", "P", "Al", "P", "Al", "P", "Al", "P", "P", "P", "P", "P", "Al", "Al", "Al", "Al", "Al", "Al", "Al", "Al", "P", "P", "P", "P", "Al", "P", "Al", "P", "P", "Al", "P", "Al", "Ag", "Ag", "Ag", "Ag", "Ag", "Ag", "Ag", "Ag", "Ag", "Ag", "Ag", "Ag", "Ag", "Ag", "Ag", "Ag", "Ag", "Ag", "Ag", "Ag", "Ag", "Ag", "Ag", "Ag", "Ag", "Ag", "Ag", "Ag", "Ag", "Ag", "Ag", "Ag", "Ag", "Ag", "Ag", "Ag", "Ag", "Ag", "Ag"], "cartesian_positions_angstrom": [[-0.912, 5.126, -15.371], [-6.067, 5.101, -15.294], [-7.359, 10.559, -15.262], [-0.332, 2.39, -15.193], [-6.674, 7.851, -15.104], [-1.662, 7.819, -14.966], [-3.58, 4.395, -14.069], [-8.696, 4.387, -14.026], [-9.424, 7.1, -13.969], [1.434, 4.353, -13.939], [-2.882, 1.657, -13.934], [-4.226, 7.102, -13.758], [-0.416, 0.79, -12.882], [-6.815, 6.19, -12.836], [-1.514, 5.972, -12.797], [-1.919, 8.251, -11.652], [-5.829, 8.284, -11.644], [-0.045, 4.155, -11.653], [-1.915, 2.692, -11.606], [-7.72, 4.129, -11.624], [-9.704, 8.24, -11.61], [-7.768, 9.613, -11.623], [-3.835, 4.082, -11.617], [-1.933, 6.842, -9.696], [-5.799, 6.856, -9.7], [-9.7, 6.831, -9.686], [-1.932, 1.335, -9.649], [0.003, 5.459, -9.68], [-3.862, 5.481, -9.707], [-7.747, 5.497, -9.671], [-7.746, 10.9, -9.653], [-1.933, 8.22, -7.756], [-5.798, 8.208, -7.742], [-1.942, 2.735, -7.744], [-9.678, 8.202, -7.745], [-3.869, 4.117, -7.759], [-7.738, 4.114, -7.746], [-0.004, 4.098, -7.739], [-7.736, 9.558, -7.711], [-7.738, 5.474, -5.804], [-5.798, 6.838, -5.806], [-3.866, 5.469, -5.812], [-1.934, 6.846, -5.815], [-0.004, 0.001, -5.798], [-9.675, 6.838, -5.804], [-0.002, 5.47, -5.809], [-1.939, 1.37, -5.803], [-5.804, 8.208, -3.869], [-7.738, 4.104, -3.869], [-5.804, 2.736, -3.869], [-3.869, 4.104, -3.869], [1.935, 2.736, -3.869], [-7.738, 9.576, -3.869], [-1.935, 2.736, -3.869], [0.0, 4.104, -3.869], [-7.738, 5.472, -1.935], [-5.804, 6.84, -1.935], [-3.869, 5.472, -1.935], [-1.935, 6.84, -1.935], [0.0, 0.0, -1.935], [-9.673, 6.84, -1.935], [0.0, 5.472, -1.935], [-1.935, 1.368, -1.935], [-5.804, 8.208, 0.0], [-7.738, 4.104, 0.0], [-5.804, 2.736, 0.0], [-3.869, 4.104, 0.0], [1.935, 2.736, 0.0], [-7.738, 9.576, 0.0], [-1.935, 2.736, 0.0], [0.0, 4.104, 0.0], [-7.738, 5.472, 1.935], [-5.804, 6.84, 1.935], [-3.869, 5.472, 1.935], [-1.935, 6.84, 1.935], [0.0, 0.0, 1.935], [-9.673, 6.84, 1.935], [0.0, 5.472, 1.935], [-1.935, 1.368, 1.935], [-5.804, 8.208, 3.869], [-7.738, 4.104, 3.869], [-5.804, 2.736, 3.869], [-3.869, 4.104, 3.869], [1.935, 2.736, 3.869], [-7.738, 9.576, 3.869], [-1.935, 2.736, 3.869], [0.0, 4.104, 3.869], [-7.741, 5.478, 5.799], [-5.801, 6.839, 5.795], [-3.863, 5.48, 5.802], [-1.928, 6.852, 5.814], [-0.005, 0.011, 5.788], [-9.675, 6.846, 5.802], [0.002, 5.475, 5.808], [-1.938, 1.381, 5.81], [-7.737, 9.582, 7.701], [-7.735, 4.116, 7.734], [-3.861, 4.136, 7.75], [-0.001, 4.121, 7.75], [-5.8, 8.222, 7.717], [-9.675, 8.222, 7.737], [-1.924, 8.236, 7.747], [-1.939, 2.755, 7.75], [-7.756, 10.958, 9.621], [-7.741, 5.483, 9.67], [-3.839, 5.52, 9.677], [0.012, 5.486, 9.695], [-9.679, 6.848, 9.664], [-5.794, 6.855, 9.651], [-1.943, 1.399, 9.683], [-1.91, 6.897, 9.711], [-5.837, 8.313, 11.532], [-7.756, 9.657, 11.564], [-9.652, 8.24, 11.591], [-7.74, 4.186, 11.664], [-3.787, 4.2, 11.663], [-1.906, 8.342, 11.654], [-0.006, 4.169, 11.673], [-1.894, 2.722, 11.689], [-1.842, 5.981, 12.744], [-6.997, 6.27, 12.858], [-0.586, 0.74, 12.88], [-9.598, 5.384, 13.817], [-3.912, 2.523, 13.828], [0.683, 5.322, 13.869], [-4.456, 5.374, 13.862], [-5.203, 8.061, 14.049], [1.294, 2.557, 14.063], [-2.587, 7.342, 15.087], [-1.456, 1.875, 15.178], [-7.16, 4.571, 15.192], [-7.819, 7.347, 15.251], [-8.444, 10.046, 15.204], [-2.007, 4.572, 15.229], [-10.479, 6.528, 16.429], [0.5, 3.834, 16.424], [-0.127, 6.546, 16.393], [-4.613, 3.818, 16.347], [-5.259, 6.522, 16.39], [-5.92, 9.327, 16.421], [-8.602, 8.535, 17.694], [2.366, 5.807, 17.659], [-2.155, 3.067, 17.697], [-2.77, 5.813, 17.656], [-3.412, 8.52, 17.629], [-7.929, 5.807, 17.675], [-6.738, 10.474, 18.927], [0.367, 2.3, 18.876], [-0.278, 5.015, 18.922], [-0.916, 7.774, 18.863], [-5.408, 5.003, 18.864], [-6.063, 7.783, 18.853], [-8.754, 7.027, 20.159], [2.228, 4.266, 20.159], [-2.284, 1.548, 20.148], [-2.93, 4.282, 20.194], [-3.58, 7.001, 20.151], [-8.13, 4.26, 20.117]]}}, {"contact_face": "(111)", "contact_strains_percent": [2.6, -5.8], "area_angstrom2": 84.7, "formula": "Ag72Al52P52", "electron_barrier_eV": 0.84, "hole_barrier_eV": 1.42, "interface_energy_J_per_m2": 0.99, "k_mesh": [6, 2, 1], "largest_force_eV_per_angstrom": 0.053, "relaxation_settled": true, "thickest_mixed_layer_angstrom": 0.0, "contact_atoms": 72, "contact_atoms_over_3.6_angstrom_from_the_semiconductors": 48, "structure_from_the_learned_potential": {"lattice_angstrom": [[0.0, 5.472, 0.0], [-15.477, 0.0, 0.0], [-2.226, 1.369, 39.795]], "species": ["Ag", "Ag", "Ag", "Ag", "Ag", "Ag", "Ag", "Ag", "Ag", "Ag", "Ag", "Ag", "Ag", "Ag", "Ag", "Ag", "Ag", "Ag", "Ag", "Ag", "Ag", "Ag", "Ag", "Ag", "P", "P", "Al", "Al", "Al", "Al", "P", "P", "P", "P", "P", "P", "Al", "Al", "Al", "Al", "Al", "Al", "Al", "Al", "P", "P", "P", "P", "Al", "P", "Al", "P", "Al", "P", "Al", "P", "Al", "P", "Al", "P", "Al", "P", "Al", "P", "Al", "P", "Al", "P", "Al", "P", "Al", "P", "Al", "P", "Al", "P", "Al", "P", "Al", "P", "Al", "P", "Al", "P", "Al", "P", "Al", "P", "Al", "P", "Al", "P", "Al", "P", "Al", "P", "Al", "P", "Al", "P", "Al", "P", "Al", "P", "P", "P", "P", "P", "Al", "Al", "Al", "Al", "Al", "Al", "Al", "Al", "P", "P", "P", "P", "P", "P", "Al", "Al", "Al", "Al", "P", "P", "Ag", "Ag", "Ag", "Ag", "Ag", "Ag", "Ag", "Ag", "Ag", "Ag", "Ag", "Ag", "Ag", "Ag", "Ag", "Ag", "Ag", "Ag", "Ag", "Ag", "Ag", "Ag", "Ag", "Ag", "Ag", "Ag", "Ag", "Ag", "Ag", "Ag", "Ag", "Ag", "Ag", "Ag", "Ag", "Ag", "Ag", "Ag", "Ag", "Ag", "Ag", "Ag", "Ag", "Ag", "Ag", "Ag", "Ag", "Ag"], "cartesian_positions_angstrom": [[-0.315, 3.118, -16.371], [-10.65, 3.186, -16.343], [-7.998, 1.742, -16.315], [-5.464, 3.13, -16.325], [-13.206, 4.478, -16.328], [-8.051, 4.5, -16.322], [-2.888, 1.728, -16.274], [-2.86, 4.482, -16.267], [-0.241, 0.389, -16.239], [-5.416, 0.374, -16.234], [-13.136, 1.713, -16.202], [-10.548, 0.452, -16.189], [-9.032, 3.08, -14.07], [-14.176, 3.11, -14.048], [-11.611, 4.609, -13.972], [-3.865, 3.044, -13.955], [-1.244, 4.48, -13.94], [-1.315, 1.726, -13.909], [-6.469, 4.478, -13.94], [-6.399, 1.723, -13.904], [-11.6, 1.838, -13.643], [-3.853, 0.342, -13.585], [-9.0, 0.419, -13.453], [-14.194, 0.447, -13.422], [-7.792, 4.175, -11.68], [-15.401, 4.171, -11.671], [-5.785, 2.845, -11.596], [-1.928, 2.837, -11.592], [-9.687, 2.69, -11.557], [-13.501, 2.689, -11.543], [-3.853, 4.218, -11.583], [-11.596, 4.079, -11.545], [-1.908, 1.392, -9.71], [-5.813, 1.394, -9.715], [-9.662, 1.333, -9.648], [-13.535, 1.33, -9.638], [-7.73, 5.471, -9.688], [0.008, 5.471, -9.682], [-3.861, 5.537, -9.649], [-11.598, 5.454, -9.638], [-5.799, 2.746, -7.747], [-1.928, 2.747, -7.745], [-9.659, 2.734, -7.724], [-13.542, 2.734, -7.72], [-7.728, 4.108, -7.752], [0.003, 4.106, -7.747], [-3.863, 4.12, -7.749], [-11.6, 4.088, -7.717], [-11.603, 0.001, -5.792], [-13.542, 1.361, -5.799], [-7.73, -0.001, -5.803], [-9.664, 1.362, -5.801], [-3.867, 0.002, -5.798], [-5.798, 1.372, -5.816], [-0.003, 0.0, -5.801], [-1.934, 1.372, -5.816], [-9.673, 2.736, -3.869], [-11.608, 4.104, -3.869], [-5.804, 2.736, -3.869], [-7.738, 4.104, -3.869], [-1.935, 2.736, -3.869], [-3.869, 4.104, -3.869], [-13.542, 2.736, -3.869], [0.0, 4.104, -3.869], [-7.738, 0.0, -1.935], [-9.673, 1.368, -1.935], [-3.869, 0.0, -1.935], [-5.804, 1.368, -1.935], [0.0, 0.0, -1.935], [-1.935, 1.368, -1.935], [-11.608, 0.0, -1.935], [-13.542, 1.368, -1.935], [-5.804, 2.736, 0.0], [-7.738, 4.104, 0.0], [-1.935, 2.736, 0.0], [-3.869, 4.104, 0.0], [-13.542, 2.736, 0.0], [0.0, 4.104, 0.0], [-9.673, 2.736, 0.0], [-11.608, 4.104, 0.0], [-3.869, 0.0, 1.935], [-5.804, 1.368, 1.935], [0.0, 0.0, 1.935], [-1.935, 1.368, 1.935], [-11.608, 0.0, 1.935], [-13.542, 1.368, 1.935], [-7.738, 0.0, 1.935], [-9.673, 1.368, 1.935], [-1.935, 2.736, 3.869], [-3.869, 4.104, 3.869], [-13.542, 2.736, 3.869], [0.0, 4.104, 3.869], [-9.673, 2.736, 3.869], [-11.608, 4.104, 3.869], [-5.804, 2.736, 3.869], [-7.738, 4.104, 3.869], [0.003, -0.004, 5.805], [-1.932, 1.358, 5.798], [-11.61, -0.002, 5.801], [-13.542, 1.368, 5.814], [-7.747, -0.004, 5.805], [-9.678, 1.368, 5.814], [-3.872, -0.002, 5.796], [-5.81, 1.359, 5.799], [-3.874, 4.081, 7.717], [-7.748, 4.1, 7.749], [-11.612, 4.112, 7.749], [-15.478, 4.099, 7.749], [-1.934, 2.726, 7.723], [-5.816, 2.727, 7.725], [-13.548, 2.739, 7.746], [-9.677, 2.738, 7.747], [-3.877, 5.443, 9.639], [-11.613, 5.526, 9.649], [-7.748, 5.461, 9.686], [-15.484, 5.46, 9.686], [-5.814, 1.32, 9.643], [-1.939, 1.32, 9.642], [-9.664, 1.384, 9.711], [-13.567, 1.38, 9.708], [-3.886, 4.063, 11.544], [-11.621, 4.204, 11.582], [-5.794, 2.672, 11.555], [-1.975, 2.682, 11.545], [-9.688, 2.831, 11.593], [-13.546, 2.824, 11.591], [-7.682, 4.161, 11.674], [-0.07, 4.158, 11.675], [-6.412, 0.419, 13.442], [-1.232, 0.438, 13.447], [-11.565, 0.343, 13.578], [-3.811, 1.832, 13.658], [-9.014, 1.725, 13.897], [-14.169, 4.481, 13.925], [-8.945, 4.482, 13.941], [-11.547, 3.042, 13.952], [-3.817, 4.6, 13.964], [-14.099, 1.726, 13.921], [-1.236, 3.106, 14.036], [-6.386, 3.078, 14.077], [-4.868, 0.447, 16.186], [-2.266, 1.71, 16.203], [-9.997, 0.376, 16.23], [-15.172, 0.381, 16.237], [-12.554, 4.482, 16.259], [-12.518, 1.728, 16.284], [-2.214, 4.473, 16.314], [-7.367, 4.497, 16.321], [-9.948, 3.131, 16.323], [-7.412, 1.738, 16.322], [-4.759, 3.177, 16.349], [-15.096, 3.11, 16.365], [-8.337, 3.127, 18.722], [-8.356, 0.391, 18.686], [-10.94, 4.5, 18.683], [-13.482, 3.108, 18.721], [-10.911, 1.76, 18.69], [-13.518, 0.382, 18.661], [-0.605, 4.488, 18.705], [-3.158, 3.111, 18.73], [-0.617, 1.745, 18.679], [-3.208, 0.386, 18.641], [-5.764, 4.513, 18.701], [-5.754, 1.772, 18.691], [-9.303, 4.502, 21.073], [-9.282, 1.76, 21.114], [-11.887, 0.413, 21.075], [-14.464, 4.489, 21.077], [-11.872, 3.139, 21.124], [-14.443, 1.755, 21.134], [-1.576, 0.389, 21.063], [-4.15, 4.487, 21.074], [-1.524, 3.112, 21.136], [-4.126, 1.752, 21.13], [-6.709, 0.399, 21.1], [-6.715, 3.127, 21.118]]}, "structure_relaxed_in_r2scan": {"lattice_angstrom": [[0.0, 5.472, 0.0], [-15.477, 0.0, 0.0], [-2.201, 1.34, 39.742]], "species": ["Ag", "Ag", "Ag", "Ag", "Ag", "Ag", "Ag", "Ag", "Ag", "Ag", "Ag", "Ag", "Ag", "Ag", "Ag", "Ag", "Ag", "Ag", "Ag", "Ag", "Ag", "Ag", "Ag", "Ag", "P", "P", "Al", "Al", "Al", "Al", "P", "P", "P", "P", "P", "P", "Al", "Al", "Al", "Al", "Al", "Al", "Al", "Al", "P", "P", "P", "P", "Al", "P", "Al", "P", "Al", "P", "Al", "P", "Al", "P", "Al", "P", "Al", "P", "Al", "P", "Al", "P", "Al", "P", "Al", "P", "Al", "P", "Al", "P", "Al", "P", "Al", "P", "Al", "P", "Al", "P", "Al", "P", "Al", "P", "Al", "P", "Al", "P", "Al", "P", "Al", "P", "Al", "P", "Al", "P", "Al", "P", "Al", "P", "Al", "P", "P", "P", "P", "P", "Al", "Al", "Al", "Al", "Al", "Al", "Al", "Al", "P", "P", "P", "P", "P", "P", "Al", "Al", "Al", "Al", "P", "P", "Ag", "Ag", "Ag", "Ag", "Ag", "Ag", "Ag", "Ag", "Ag", "Ag", "Ag", "Ag", "Ag", "Ag", "Ag", "Ag", "Ag", "Ag", "Ag", "Ag", "Ag", "Ag", "Ag", "Ag", "Ag", "Ag", "Ag", "Ag", "Ag", "Ag", "Ag", "Ag", "Ag", "Ag", "Ag", "Ag", "Ag", "Ag", "Ag", "Ag", "Ag", "Ag", "Ag", "Ag", "Ag", "Ag", "Ag", "Ag"], "cartesian_positions_angstrom": [[-0.316, 3.118, -16.36], [-10.661, 3.186, -16.346], [-8.013, 1.75, -16.316], [-5.471, 3.124, -16.314], [-13.2, 4.483, -16.314], [-8.046, 4.511, -16.306], [-2.887, 1.73, -16.287], [-2.872, 4.482, -16.249], [-0.241, 0.378, -16.231], [-5.424, 0.371, -16.241], [-13.155, 1.713, -16.222], [-10.558, 0.444, -16.178], [-9.046, 3.08, -14.088], [-14.172, 3.101, -14.063], [-11.601, 4.604, -13.944], [-3.865, 3.02, -13.934], [-1.223, 4.474, -13.931], [-1.319, 1.719, -13.946], [-6.47, 4.467, -13.939], [-6.394, 1.712, -13.936], [-11.6, 1.83, -13.689], [-3.843, 0.309, -13.632], [-8.999, 0.414, -13.442], [-14.17, 0.436, -13.428], [-7.792, 4.165, -11.652], [-15.395, 4.155, -11.641], [-5.792, 2.843, -11.611], [-1.923, 2.847, -11.608], [-9.668, 2.682, -11.558], [-13.512, 2.67, -11.551], [-3.858, 4.213, -11.579], [-11.595, 4.036, -11.523], [-1.907, 1.397, -9.725], [-5.811, 1.4, -9.724], [-9.662, 1.33, -9.642], [-13.532, 1.326, -9.633], [-7.726, 5.477, -9.692], [0.008, 5.474, -9.687], [-3.861, 5.546, -9.661], [-11.597, 5.448, -9.65], [-5.798, 2.75, -7.764], [-1.928, 2.748, -7.764], [-9.661, 2.738, -7.735], [-13.539, 2.739, -7.731], [-7.727, 4.111, -7.751], [0.002, 4.109, -7.748], [-3.863, 4.125, -7.756], [-11.6, 4.092, -7.715], [-11.603, 0.004, -5.798], [-13.543, 1.367, -5.8], [-7.729, 0.001, -5.809], [-9.665, 1.367, -5.801], [-3.866, 0.002, -5.807], [-5.797, 1.377, -5.82], [-0.003, 0.001, -5.808], [-1.935, 1.377, -5.82], [-9.673, 2.736, -3.869], [-11.608, 4.104, -3.869], [-5.804, 2.736, -3.869], [-7.738, 4.104, -3.869], [-1.935, 2.736, -3.869], [-3.869, 4.104, -3.869], [-13.542, 2.736, -3.869], [0.0, 4.104, -3.869], [-7.738, 0.0, -1.935], [-9.673, 1.368, -1.935], [-3.869, 0.0, -1.935], [-5.804, 1.368, -1.935], [0.0, 0.0, -1.935], [-1.935, 1.368, -1.935], [-11.608, 0.0, -1.935], [-13.542, 1.368, -1.935], [-5.804, 2.736, 0.0], [-7.738, 4.104, 0.0], [-1.935, 2.736, 0.0], [-3.869, 4.104, 0.0], [-13.542, 2.736, 0.0], [0.0, 4.104, 0.0], [-9.673, 2.736, 0.0], [-11.608, 4.104, 0.0], [-3.869, 0.0, 1.935], [-5.804, 1.368, 1.935], [0.0, 0.0, 1.935], [-1.935, 1.368, 1.935], [-11.608, 0.0, 1.935], [-13.542, 1.368, 1.935], [-7.738, 0.0, 1.935], [-9.673, 1.368, 1.935], [-1.935, 2.736, 3.869], [-3.869, 4.104, 3.869], [-13.542, 2.736, 3.869], [0.0, 4.104, 3.869], [-9.673, 2.736, 3.869], [-11.608, 4.104, 3.869], [-5.804, 2.736, 3.869], [-7.738, 4.104, 3.869], [0.004, 0.001, 5.81], [-1.932, 1.367, 5.801], [-11.609, 0.002, 5.807], [-13.54, 1.377, 5.819], [-7.746, 0.001, 5.809], [-9.678, 1.377, 5.819], [-3.871, 0.003, 5.8], [-5.81, 1.367, 5.802], [-3.872, 4.092, 7.72], [-7.746, 4.108, 7.748], [-11.61, 4.125, 7.756], [-15.475, 4.108, 7.749], [-1.934, 2.738, 7.736], [-5.811, 2.738, 7.738], [-13.545, 2.749, 7.764], [-9.676, 2.748, 7.765], [-3.873, 5.446, 9.658], [-11.611, 5.546, 9.662], [-7.747, 5.476, 9.688], [-15.477, 5.476, 9.689], [-5.808, 1.33, 9.647], [-1.938, 1.329, 9.643], [-9.659, 1.403, 9.726], [-13.564, 1.4, 9.724], [-3.867, 4.028, 11.532], [-11.612, 4.203, 11.573], [-5.8, 2.686, 11.558], [-1.945, 2.669, 11.566], [-9.677, 2.838, 11.623], [-13.547, 2.836, 11.616], [-7.674, 4.166, 11.645], [-0.07, 4.161, 11.646], [-6.44, 0.422, 13.458], [-1.248, 0.448, 13.446], [-11.579, 0.323, 13.607], [-3.824, 1.835, 13.73], [-9.04, 1.718, 13.945], [-14.194, 4.487, 13.924], [-8.957, 4.482, 13.942], [-11.566, 3.034, 13.944], [-3.833, 4.61, 13.949], [-14.102, 1.723, 13.964], [-1.252, 3.117, 14.074], [-6.386, 3.086, 14.1], [-4.864, 0.432, 16.207], [-2.256, 1.722, 16.246], [-9.996, 0.367, 16.257], [-15.178, 0.367, 16.252], [-12.552, 4.484, 16.253], [-12.529, 1.726, 16.302], [-2.231, 4.489, 16.318], [-7.386, 4.508, 16.315], [-9.952, 3.12, 16.309], [-7.409, 1.747, 16.331], [-4.757, 3.169, 16.349], [-15.089, 3.108, 16.36], [-8.343, 3.129, 18.699], [-8.354, 0.396, 18.688], [-10.934, 4.492, 18.674], [-13.478, 3.108, 18.702], [-10.91, 1.756, 18.677], [-13.517, 0.379, 18.668], [-0.617, 4.472, 18.695], [-3.161, 3.109, 18.715], [-0.609, 1.74, 18.666], [-3.202, 0.388, 18.658], [-5.77, 4.504, 18.68], [-5.752, 1.765, 18.682], [-9.289, 4.488, 21.048], [-9.268, 1.754, 21.077], [-11.869, 0.4, 21.053], [-14.458, 4.467, 21.045], [-11.867, 3.124, 21.09], [-14.431, 1.739, 21.106], [-1.551, 0.378, 21.039], [-4.137, 4.472, 21.047], [-1.524, 3.093, 21.108], [-4.118, 1.737, 21.103], [-6.699, 0.383, 21.07], [-6.705, 3.111, 21.083]]}}], "run_times": ["structure search with the learned potential PET-MAD, 8 runs (78 to 236 atoms): 407 to 1,217 s each on 16 vCPUs (AMD EPYC).", "r²SCAN relaxation in our DFT code, 4 runs (158 to 236 atoms): 125 to 791 s each on 16 vCPUs (AMD EPYC, Intel Xeon).", "r²SCAN single point in our DFT code (170 atoms): 476 s on 16 vCPUs (AMD EPYC).", "r²SCAN single point in our DFT code (236 atoms): 173 s on 60 vCPUs (AMD EPYC).", "r²SCAN single point in our DFT code, 2 runs (158 to 176 atoms): 269 to 432 s each on 16 vCPUs (Intel Xeon)."]}